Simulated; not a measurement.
{"formula": "SrAg2Zn2", "space_group": "I4/mmm", "property": "Bader charges", "method": {"name": "r²SCAN, with Bader's analysis of the density", "program": "our DFT code", "known_error": "In our tests on over 100 crystals, our DFT code's and VASP's mean charges of an element differed by 0.01 e in the median, and by about 0.3 e at most, in perchlorates, where our DFT code's match a calculation with all the electrons."}, "notes": ["A Bader charge is not an oxidation state: in a salt it's usually smaller, and in an alloy it also counts how the atoms share the space.", "Our own script averages the atoms' charges, and gives any maximum of the density on a bond between two like atoms of a non-metal or metalloid to those atoms.", "Electrons between the atoms, as in an electride, count as an atom's unless the density has a maximum there."], "caution": "The crystal's structure or ground state is in some doubt; see the notes after the results.", "structure": {"cell": {"a": 4.511, "c": 10.797}, "sites": [["Sr", "2a", 0, 0, 0], ["Ag", "4e", 0, 0, 0.3731], ["Zn", "4d", 0, 0.5, 0.25]], "relaxed_in": "r²SCAN", "starting_structure": "a calculated one from the Alexandria database"}, "values": {"mean_charges_e": {"Sr": 1.43, "Ag": -0.71, "Zn": 0.0}, "mean_basin_volumes_Å3": {"Sr": 20.3, "Ag": 25.9, "Zn": 18.9}}, "ground_state": {"method": "r²SCAN", "program": "our DFT code", "energy_above_hull_meV_per_atom": 63, "magnetic_order": "none"}, "notes_on_the_results": {"notes": ["The remaining notes are on the crystal's structure and ground state.", "Another structure of this formula, one from Alexandria in space group P4/nmm, lies 21 meV per atom below the crystal."]}, "run_times": {"this_property": ["Our DFT code, r²SCAN single point with Bader charges (5 atoms, 864 k-points): 14 s on 4 vCPUs (AMD EPYC)."]}}